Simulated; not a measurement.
{"title": "InBr leaving (*As)₂(*AsH)InBr, on bare InAs(110) (after 1 HBr)", "sort": "desorption of a product", "process": "chemical etching, by neutral molecules or atoms in a vacuum, with no ions, light or solvent", "equation": "(*As)₂(*AsH)InBr → the surface without it + InBr(g)", "notation": "A star marks an atom that is bound to the rest of the solid, a dot a dangling bond, and (g) one molecule or atom in the gas.", "surface": "bare InAs(110). The surface had already been through *In + *As + HBr(g) → *In–Br + *As–H. Each earlier step gave the lowest such product that a search found, whatever its barrier.", "series": [{"series": "A surface atom desorbs with its end groups (the earlier steps: 1 × HBr on one cation; what leaves with it: Br)", "what_changes": "the surface and its site", "here": "bare InAs(110); In"}, {"series": "A surface atom desorbs with its end groups (the surface: bare InAs(110); the earlier steps: 1 × HX on one In; what leaves with it: X; the atom: In)", "what_changes": "the halogen X", "here": "Br"}], "method": {"slab": "The slab was cut from the bulk crystal, with 5 atomic layers and a bare, relaxed back. The lowest 2 are held. For this record DFT relaxed all but the 24 held atoms of the slab's 62 (In₃₀As₃₀HBr), in a periodic cell of 12.90 by 12.16 Å at 90° (1.57 nm²) that is 25 Å high.", "dft": "Plane-wave PAW DFT, with a cutoff of 510 eV (around which the plane waves fade out), a 2×2 mesh of k-points shifted from Γ by 0.5 and 0.5 of a step, Gaussian smearing of 0.01 eV and a dipole correction. Each gas is one molecule in a box, at the same cutoff. Structures were converged on r²SCAN+rVV10's own forces, to 0.03 eV/Å unless a doubt says otherwise, by our optimiser, in which a learned potential only chooses the next point. Each energy is then a single point with a search for lower electronic states, magnetic ones included. The values in HSE06-D3(BJ), rev-vdW-DF2 and RPBE are such single points on r²SCAN+rVV10's structures, and not those methods' own minima or saddles. RPBE has no dispersion term, so can put a state that dispersion binds, as it does a large adsorbed molecule, far too high.", "search": "Paths were searched with the potential PET-MAD (PET-MAD-S 1.6, learned from r²SCAN without spin), with D3(BJ) added. From 1 choice of reacting atoms it relaxed 95 poses with the bonds half made, tried to climb from 3 of them to saddles, and drove the bonds from 10 other starts, and found 10 paths, repeats included. One of the lowest paths was then tried in DFT. Each saddle has a negative curvature in DFT, and was followed down on both sides. A lower path, or another reaction altogether, may exist. Beside those counts, a second search from 21 new starts, with another learned potential, offered DFT one further path. The lowest product was also sought by a second search, from new starts.", "zero_point_terms": "They are harmonic, from the vibrations of 13 atoms at and around the reacting bonds, with all the others held."}, "known_errors": ["This sort of step hasn't been checked against measurements. Where 17 saddles from the same search were set against experiments, mostly for small molecules on silicon and metals, r²SCAN+rVV10's energy from the gas was off by 0.38 eV on average (70% of their mean size), and too low in 16.", "In a random 44 steps with a whole barrier, a harder search from another seed moved that by a mean 0.04 eV (3%), and lowered no highest saddle by over 0.05 eV, but in two it found only a barrier 0.3 or 0.5 eV (5 or 48%) higher. Of eight with a partial or stray path, it lowered one by 1.05 eV (75% of those barriers' mean). Of 11 with no barrier, it gave a saddle in one. ", "Energies are electronic ones, extrapolated to no smearing, with no zero-point, thermal or entropy terms and no spin–orbit coupling. They hold for this slab and coverage, and the slab's size wasn't varied for this case.", "A surface that earlier steps prepared may not be in its lowest form. "], "reacting_bonds": {"mechanism_searched": "The reacting In atom and its Br are drawn away from every atom that holds them. They may rest on others before they desorb.", "site_and_mechanism": "directly", "bonds_to_break": ["In49–As43", "In49–As55", "In49–As59"]}, "outcome": "One saddle was found on the path. After that the atoms had to be dragged into the product's bonding, and fell out of it when they were let go, so the path's end is no minimum. The path's end lies 0.08 eV above the saddle, so the whole step needs more than its barrier. The step's largest rise is from the surface before the step to the products apart.", "values": [{"quantity": "barrier, for a part of the step", "definition": "The energy of the saddle less that of the surface before the step.", "eV": {"r²SCAN+rVV10": 2.25, "HSE06-D3(BJ)": 2.4, "rev-vdW-DF2": 1.71, "RPBE": 1.68}, "agreement": "The slab's 3 methods with dispersion span 0.69 eV, or 31% of r²SCAN+rVV10's value.", "zero_point_term_to_add_eV": {"r²SCAN+rVV10": -0.04}}, {"quantity": "largest rise", "definition": "Each method's own largest rise from one state to a later one, between the reactants and the products, among the states that it calculated. In r²SCAN+rVV10 it's from the surface before the step to the products apart.", "eV": {"r²SCAN+rVV10": 2.71, "HSE06-D3(BJ)": 2.98, "rev-vdW-DF2": 1.94, "RPBE": 1.68}, "agreement": "The slab's 3 methods with dispersion span 1.04 eV, or 38% of r²SCAN+rVV10's value.", "zero_point_term_to_add_eV": {"r²SCAN+rVV10": -0.04}}, {"quantity": "reaction energy", "definition": "The energy of the products apart less that of the surface before the step. It's negative where the step releases energy. The surface after is the lowest of 2 relaxed forms.", "eV": {"r²SCAN+rVV10": 2.71, "HSE06-D3(BJ)": 2.98, "rev-vdW-DF2": 1.94, "RPBE": 1.25}, "agreement": "The slab's 3 methods with dispersion agree on the sign, and span 1.04 eV, or 38% of r²SCAN+rVV10's value. RPBE, without dispersion, has the same sign as r²SCAN+rVV10.", "zero_point_term_to_add_eV": {"r²SCAN+rVV10": -0.04}}], "notes": ["Where two minima follow each other on the path, the saddle between them wasn't located. They can differ in conformation or in bonding.", "A separate search over sites and conformers found no product of this equation alone that lies more than 0.05 eV below this path's.", "No rate is given, since the barrier or the vibrations that were calculated don't support one."], "states": {"about": "All of these are r²SCAN+rVV10's, unless a key names another method. An atom's number is its place in the cell, and a bonded neighbour is any atom within about 1.3 times the sum of the covalent radii, which at a saddle can be a mere contact. Energies count from the surface before the step, with any arriving gas far away. An imaginary wavenumber is from DFT's curvature along a direction that the optimiser's model gave, so its size is a lower limit. Stiff vibrations are the harmonic ones above 1300 cm⁻¹, of the atoms around the reacting bonds alone. A slab's gap and edges are those of the whole thin slab at its k-points, surface states and underside included, so they aren't the material's own. Those points omit Γ, so they can overstate even the slab's gap, and serve only to compare states. Where a molecule has no bound empty level, its LUMO is a state of its box. The dipole is the whole cell's, and is positive where its positive end is on top.", "in_order": [{"state": "the surface before the step", "is": "a minimum", "energy_eV": 0.0, "lengths_Å": {"In49–As43": 2.63, "In49–As55": 2.73, "In49–As59": 2.61}, "stiff_vibrations_per_cm": [2188], "bonded_neighbours_Å": {"As43": "In28 2.62, In49 2.63, In39 2.63, In37 2.64", "In49": "Br61 2.53, As59 2.61, As43 2.63, As55 2.73", "As55": "H62 1.51, In51 2.63, In40 2.66, In49 2.73", "As59": "In53 2.59, In49 2.61, In38 2.63"}, "bader_charges_e": {"As43": -0.83, "In49": 0.98, "As55": -0.35, "As59": -0.66}, "gap_eV": {"r²SCAN+rVV10": 1.72, "HSE06-D3(BJ)": 2.03}, "band_edges_from_the_vacuum_eV": {"r²SCAN+rVV10": {"highest_filled": -5.67, "lowest_empty": -3.95}, "HSE06-D3(BJ)": {"highest_filled": -5.83, "lowest_empty": -3.79}}, "dipole_e_Å": -0.25}, {"state": "the path's start", "is": "a minimum", "energy_eV": 0.0, "lengths_Å": {"In49–As43": 2.63, "In49–As55": 2.73, "In49–As59": 2.61}}, {"state": "the saddle", "is": "a saddle", "energy_eV": 2.25, "lengths_Å": {"In49–As43": 2.9, "In49–As55": 4.06, "In49–As59": 2.89}, "imaginary_wavenumber_per_cm": 37, "stiff_vibrations_per_cm": [2135], "bonded_neighbours_Å": {"As43": "In37 2.63, In28 2.65, In39 2.71, In49 2.90, As59 2.85", "In49": "Br61 2.53, As59 2.89, As43 2.90, As60 3.06", "As55": "H62 1.53, In51 2.60, In40 2.65", "As59": "In53 2.63, In38 2.71, In49 2.89, As43 2.85"}, "bader_charges_e": {"As43": -0.63, "In49": 0.87, "As55": -0.2, "As59": -0.52}, "gap_eV": {"r²SCAN+rVV10": 0.59, "HSE06-D3(BJ)": 0.8}, "dipole_e_Å": -0.31, "other_bonds_since_the_reactants": "In49–As60 formed"}, {"state": "intermediate 1", "is": "a minimum", "energy_eV": 1.14, "lengths_Å": {"In49–As43": 3.62, "In49–As55": 5.0, "In49–As59": 3.15}, "other_bonds_since_the_reactants": "As43–As59, In49–As60 and In53–Br61 formed"}, {"state": "the path's end", "is": "no minimum, but the point to which the atoms were dragged", "energy_eV": 2.33, "lengths_Å": {"In49–As43": 6.11, "In49–As55": 6.94, "In49–As59": 5.37}, "other_bonds_since_the_reactants": "As43–As59 formed"}, {"state": "the surface after the step", "is": "a minimum", "stiff_vibrations_per_cm": [2125], "bonded_neighbours_Å": {"As43": "As59 2.57, In28 2.63, In37 2.66, In39 2.83", "As55": "H62 1.53, In51 2.60, In40 2.65", "As59": "As43 2.57, In53 2.67, In38 2.77"}, "bader_charges_e": {"As43": -0.6, "As55": -0.2, "As59": -0.32}, "gap_eV": {"r²SCAN+rVV10": 1.26, "HSE06-D3(BJ)": 1.6}, "band_edges_from_the_vacuum_eV": {"r²SCAN+rVV10": {"highest_filled": -5.37, "lowest_empty": -4.11}, "HSE06-D3(BJ)": {"highest_filled": -5.5, "lowest_empty": -3.9}}, "dipole_e_Å": 0.04, "other_bonds_since_the_reactants": "As43–As59 formed"}, {"state": "the leaving gas", "is": "a molecule of InBr", "bonded_neighbours_Å": {"In49": "Br61 2.56"}, "bader_charges_e": {"In49": 0.63}, "homo_lumo_gap_eV": {"r²SCAN+rVV10": 4.08, "HSE06-D3(BJ)": 4.48}}]}, "structures": {"about": "Positions in Å of the reacting groups and the atoms that hold them, with the vacuum along +z. The minima and saddles are r²SCAN+rVV10's. The slab is periodic in its plane, so two bonded atoms may be printed a cell apart.", "the path's start": "In28 4.28 12.15 10.58; In37 2.17 9.08 12.80; In38 2.17 15.12 12.82; In39 6.40 9.09 12.83; In40 6.43 15.24 12.66; As43 4.28 10.65 12.72; In49 4.04 12.19 14.84; In51 8.81 12.49 14.39; In53 0.03 12.60 14.45; As55 6.41 13.53 14.69; As59 2.13 13.94 15.17; As60 2.13 7.81 15.14; Br61 4.32 10.69 16.85; H62 6.57 14.47 15.86", "the saddle": "In28 4.27 12.21 10.57; In37 2.14 9.08 12.59; In38 2.23 15.11 12.93; In39 6.34 9.20 12.80; In40 6.50 15.10 12.83; As43 4.13 10.78 12.79; In49 3.77 10.50 15.66; In51 8.86 12.61 14.41; In53 0.16 12.48 14.20; As55 6.45 13.45 14.91; As59 2.77 12.81 14.25; As60 2.22 7.94 15.03; Br61 4.50 10.49 18.08; H62 6.92 14.56 15.84", "the surface after the step": "In28 4.25 12.17 10.55; In37 2.12 9.08 12.72; In38 2.41 14.91 12.74; In39 6.29 9.35 12.99; In40 6.59 15.08 12.81; As43 3.98 10.98 12.88; In51 9.03 12.64 14.42; In53 0.37 12.42 14.25; As55 6.68 13.61 15.00; As59 3.01 12.79 14.42; As60 2.14 7.82 15.07; H62 7.29 14.79 15.75"}, "run_times": ["search for the lowest product with the learned potential PET-MAD and D3(BJ), 2 runs (62 atoms): 85 to 139 s each on 16 vCPUs (AMD EPYC, Intel Xeon).", "r²SCAN+rVV10 relaxation, with the learned potential PET-MAD choosing the steps, 7 runs (60 to 62 atoms): 58 to 333 s each on 16 vCPUs (AMD EPYC, Intel Xeon).", "r²SCAN+rVV10 single point, with a search for lower electronic states, 12 runs (60 to 62 atoms): 120 to 493 s each on 16 vCPUs (AMD EPYC, Intel Xeon).", "r²SCAN+rVV10 relaxation of a molecule in the DFT code, with the learned potential PET-MAD choosing the steps, 2 runs (2 atoms): 11 to 44 s each on 8 vCPUs (AMD EPYC, Intel Xeon).", "r²SCAN+rVV10 single point of a molecule in the DFT code, with a search for lower electronic states, 2 runs (2 atoms): 13 to 46 s each on 8 vCPUs (AMD EPYC, Intel Xeon).", "relaxations with the learned potential PET-MAD and D3(BJ) (62 atoms): 61 s on 8 vCPUs (AMD EPYC).", "search for the step's paths with the learned potential PET-MAD and D3(BJ) (62 atoms): 775 s on 16 vCPUs (AMD EPYC).", "starts for a second search with the learned potential PET-MAD and D3(BJ) (62 atoms): 59 s on 8 vCPUs (Intel Xeon).", "searches for saddles and their ends with a learned potential, and not DFT (62 atoms): 30 s on one shared H100.", "single points on a second search's paths with the learned potential PET-MAD and D3(BJ) (62 atoms): 22 s on 4 vCPUs (AMD EPYC).", "r²SCAN+rVV10 search for saddles and their ends in the DFT code, with the learned potential PET-MAD choosing the steps (62 atoms): 6,657 s on 16 vCPUs (AMD EPYC).", "first guesses at the step's saddles with the learned potential PET-MAD and D3(BJ) (62 atoms): 78 s on 16 vCPUs (Intel Xeon).", "relaxations with a learned potential, and not DFT (60 atoms): 11 s on one shared H100.", "checks of the proposed structures with the learned potential PET-MAD and D3(BJ) (62 atoms): 25 s on 8 vCPUs (Intel Xeon).", "rev-vdW-DF2 single point of a molecule in the DFT code, with a search for lower electronic states (2 atoms): 11 s on 8 vCPUs (AMD EPYC).", "RPBE single point of a molecule in the DFT code, with a search for lower electronic states (2 atoms): 6 s on 8 vCPUs (AMD EPYC).", "HSE06-D3(BJ) single point of a molecule in the DFT code, with a search for lower electronic states (2 atoms): 11 s on 8 vCPUs (AMD EPYC).", "rev-vdW-DF2 single point, with a search for lower electronic states (62 atoms): 99 s on 16 vCPUs (Intel Xeon).", "RPBE single point, with a search for lower electronic states (62 atoms): 110 s on 16 vCPUs (Intel Xeon).", "HSE06-D3(BJ) single point, with a search for lower electronic states (62 atoms): 25 s on one H100.", "rev-vdW-DF2 single points on 2 structures in the DFT code, with a search for lower electronic states (62 atoms): 315 s on 16 vCPUs (AMD EPYC).", "RPBE single points on 2 structures in the DFT code, with a search for lower electronic states (62 atoms): 277 s on 16 vCPUs (AMD EPYC).", "HSE06-D3(BJ) single points on 2 structures in the DFT code, with a search for lower electronic states (62 atoms): 48 s on one H100.", "r²SCAN+rVV10 force constants by finite differences in the DFT code, 3 runs (60 to 62 atoms): 991 to 2,688 s each on 16 vCPUs (AMD EPYC, Intel Xeon).", "r²SCAN+rVV10 force constants by finite differences in the DFT code (2 atoms): 23 s on 8 vCPUs (AMD EPYC)."]}